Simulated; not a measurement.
{"formula": "CdTe", "space_group": "F-43m", "property": "a dopant's or impurity's charge states, levels and formation energy", "of": {"defect": "Ce on Cd's site"}, "series": ["Guests on Cd's site in CdTe (F-43m)", "Ce on Cd's site in different crystals"], "results": {"r²SCAN+rVV10": {"method": {"name": "r²SCAN+rVV10 supercell at one k-point, searched from several starting structures in PBEsol, corrected for its size, and set against HSE06's band edges, with the energies of the states that are stable or nearly so from a larger supercell of 128 atoms at four k-points", "program": "VASP 6.6.1 for the supercells and the alignment of the band edges, and our DFT code for the host's permittivities, gap in HSE06 and competing phases, with our own scripts for the search, the relaxations and the size correction", "known_error": "Levels of a 4f shell weren't checked against measurement. In r²SCAN, Eu's lay 1.1 and 2.9 eV nearer the valence band, in two crystals, than an empirical model of spectra puts them. Formation energies were checked only for 8 interstitial 3d metals in Si, and were 0.43 eV (16%) from measured ones on average, and mostly too low.", "formation_energies": "They are VASP's, all lowered by 0.03 eV, which is our DFT code's difference from it on single points at a charge of +1, each with its own elements. That is because VASP's PAW files here are lighter."}, "values": {"host_band_gap_in_HSE06_eV": 1.57, "stable_charges": [1, 0], "further_charges_may_be_stable": true, "transition_levels": [{"charges": "+1/0", "above_valence_band_eV": null, "below_conduction_band_eV": null}], "formation_energy_with_fermi_level_at_valence_band_top_eV": {"+2": 0.7, "+1": 0.41, "0": null}, "formation_energy_with_fermi_level_in_mid_gap_eV": 1.2, "growth_for_these_energies": {"favours_the_defect": "most", "chemical_potentials_from_elements_at_0_K_eV": {"Ce": -2.84, "Cd": 0.0}, "in_equilibrium_with": ["elemental Cd", "solid Ce₂Te₃ from the Materials Project"]}, "unpaired_electrons": {"+1": 1}}, "bader_charges": {"method": "Bader's partition of r²SCAN+rVV10's density in our DFT code, on VASP's structures and spins, in units of e. They are usually much smaller than formal charges.", "by_the_cell's_charge": {"+1": {"guest": 1.69, "atom_that_it_replaces": 0.61, "nearest_neighbours": [{"element": "Cd", "count": 3, "mean_charge": 0.55, "in_the_perfect_crystal": 0.61}, {"element": "Te", "count": 6, "mean_charge": -0.72, "in_the_perfect_crystal": -0.61}]}}}, "second_code": {"method": "Our DFT code repeated the stable states in r²SCAN+rVV10 as single points on VASP's structures and spins, with its own PAW files and its own energies of the elements. It then searched each for a lower electronic state, with the spin free and the atoms held. The structures, the band edges, any change in a larger supercell and any hydrogen-like estimate are taken from the first calculation, so those aren't checked.", "formation_energy_from_the_elements_in_mid_gap": {"VASP_eV": -1.61, "dft_eV": -1.64, "difference_as_percent": -1.9}, "search_by_charge": {"+1": "It found no state more than 0.05 eV lower."}}}, "HSE06": {"method": {"name": "HSE06 supercell at one k-point, with the atoms relaxed from where r²SCAN+rVV10 left them after a search in PBEsol, and also from where the other hybrid did, and corrected for its size, with r²SCAN+rVV10's changes of energy in a larger supercell of 128 atoms at four k-points", "program": "Our DFT code, after the semilocal runs in VASP 6.6.1, with our own scripts for the search, the relaxations and the size correction", "known_error": "Levels of a 4f shell weren't checked against measurement. In r²SCAN, Eu's lay 1.1 and 2.9 eV nearer the valence band, in two crystals, than an empirical model of spectra puts them."}, "values": {"host_band_gap_eV": 1.57, "stable_charges": [1, 0], "further_charges_may_be_stable": true, "transition_levels": [{"charges": "+1/0", "above_valence_band_eV": null, "below_conduction_band_eV": null}]}}, "DD-RSH-CAM": {"method": {"name": "DD-RSH-CAM supercell at one k-point, with the atoms relaxed from where r²SCAN+rVV10 left them after a search in PBEsol, and also from where the other hybrid did, and corrected for its size, with r²SCAN+rVV10's changes of energy in a larger supercell of 128 atoms at four k-points", "program": "Our DFT code, after the semilocal runs in VASP 6.6.1, with our own scripts for the search, the relaxations and the size correction", "known_error": "Levels of a 4f shell weren't checked against measurement. In r²SCAN, Eu's lay 1.1 and 2.9 eV nearer the valence band, in two crystals, than an empirical model of spectra puts them."}, "values": {"host_band_gap_eV": 1.96, "stable_charges": [1, 0], "further_charges_may_be_stable": true, "transition_levels": [{"charges": "+1/0", "above_valence_band_eV": null, "below_conduction_band_eV": null}]}}}, "agreement": "The functionals r²SCAN+rVV10, HSE06 and DD-RSH-CAM agree that this defect can turn positive (a donor level), and that it is stable at a charge of +1 and 0. A level counts here however deep it is, and needn't dope the crystal. Further charges may be stable in each. No level has a value in two of them. Levels that aren't settled in r²SCAN+rVV10, HSE06 and DD-RSH-CAM are left out of this comparison, and may differ more. These results aren't independent: the hybrids start from r²SCAN+rVV10's structures and spins, or from each other's, and try no other charge, and r²SCAN+rVV10 takes HSE06's band edges.", "formation_energy_from_the_elements_in_mid_gap": {"about": "The guest comes from its element at 0 K, and any atom that it replaces returns to its own, so no compound limits their chemical potentials. The Fermi level is in the middle of HSE06's gap, and each method has its own lowest charge there. The elements have r²SCAN's structures and magnetic orders in each method, but for weak moments and moves worth under 0.05 eV, and any change that r²SCAN found in a larger supercell is added in each. Unless it's noted otherwise, the r²SCAN and rev-vdW-DF2 values are VASP's, shifted by our DFT code's difference from it on single points in r²SCAN. The HSE06 value comes from the same code and supercells as its levels, with no dispersion forces. The rev-vdW-DF2 value comes from single points in VASP on r²SCAN's structures and spins, at each charge within 0.5 eV of the lowest in r²SCAN. HSE06's and rev-vdW-DF2's formation energies haven't been checked against measurements.", "r²SCAN+rVV10": {"program": "VASP, shifted towards our DFT code", "charge": 1, "energy_eV": -1.64}, "HSE06": {"no_value": "It isn't settled in this method."}, "rev-vdW-DF2": {"program": "VASP, shifted towards our DFT code", "charge": 1, "energy_eV": -1.14}, "agreement": {"on_the_sign": "they agree", "spread_eV": 0.5, "spread_as_percent_of_the_mean_size": 36}}, "explaining_quantities": {"about": "These are for the first supercell, and the charges that came out stable, except those whose energy is only an estimate. Each functional relaxes from the last one's structure, and stops once it's predicted to gain under 8 meV more (16 in r²SCAN, after its first step), so distances may be a few hundredths of an Å off its own minimum, or still the last one's. One k-point can split bonds that should be equal, by as much as 6% for a soft centre in a narrow gap, and so a splitting of that size doesn't show a real distortion. A guest's move off its site may be false too. Orbitals are Kohn–Sham ones at the supercell's one k-point, which misses the band edges, and count from that functional's own valence-band top with no correction for the cell's charge, so they aren't transition levels. The nearest atoms needn't all be bonded.", "host_band_edges_on_r²SCAN+rVV10's_structure_with_the_mean_potentials_aligned": {"r²SCAN+rVV10": {"valence_band_top_eV": 0.0, "conduction_band_bottom_eV": 1.17}, "HSE06": {"valence_band_top_eV": -0.25, "conduction_band_bottom_eV": 1.32}}, "host_static_permittivity_in_r²SCAN_principal_values": [10.4, 10.4, 10.4], "r²SCAN+rVV10": {"moments_and_shares": "within VASP's atomic spheres", "nearest_atoms_of_the_replaced_atom_Å": {"Te": [2.81, 2.82, 2.83, 2.83]}, "by_charge": {"+1": {"nearest_atoms_Å": {"Te": [3.08, 3.08, 3.09, 3.44, 3.47, 3.48], "Cd": [3.41, 3.41, 3.44]}, "guest_off_its_site_Å": 2.29, "largest_move_of_a_host_atom_Å": 0.7, "the_cell's_moment_μB": 1, "moment_on_the_guest_μB": 1.02, "highest_filled_orbital": {"eV": 0.16, "percent_on_the_guest": 98}, "lowest_empty_orbital": {"eV": 1.26, "percent_on_the_guest": 98}}}}, "HSE06": {"moments_and_shares": "Hirshfeld's and Voronoi's, in our DFT code", "nearest_atoms_of_the_replaced_atom_Å": {"Te": [2.81, 2.82, 2.83, 2.83]}, "by_charge": {"+1": {"is_settled": false, "nearest_atoms_Å": {"Te": [3.06, 3.06, 3.07, 3.45, 3.49, 3.49], "Cd": [3.43, 3.44, 3.45]}, "guest_off_its_site_Å": 2.24, "largest_move_of_a_host_atom_Å": 0.68, "the_cell's_moment_μB": 1, "moment_on_the_guest_μB": 1.02, "highest_filled_orbital": {"eV": -0.13, "percent_on_the_guest": 1}, "lowest_empty_orbital": {"eV": 2.41, "percent_on_the_guest": 23}}}}, "DD-RSH-CAM": {"moments_and_shares": "Hirshfeld's and Voronoi's, in our DFT code", "nearest_atoms_of_the_replaced_atom_Å": {"Te": [2.81, 2.82, 2.83, 2.83]}, "by_charge": {"+1": {"is_settled": false, "nearest_atoms_Å": {"Te": [3.05, 3.06, 3.06, 3.59, 3.64, 3.67], "Cd": [3.56, 3.57, 3.6]}, "guest_off_its_site_Å": 1.98, "largest_move_of_a_host_atom_Å": 0.81, "the_cell's_moment_μB": 1, "moment_on_the_guest_μB": 1.02, "highest_filled_orbital": {"eV": -0.14, "percent_on_the_guest": 1}, "lowest_empty_orbital": {"eV": 2.77, "percent_on_the_guest": 25}}}}}, "structure": {"host": {"relaxed_in": "r²SCAN+rVV10", "relaxed_by": "our DFT code", "cell": {"a": 6.517}, "sites": [["Cd", "4a", 0, 0, 0], ["Te", "4c", 0.25, 0.25, 0.25]], "starting_structure": "a measured one from the Crystallography Open Database"}, "defect_in_r²SCAN+rVV10": {"supercell_vectors_Å": [[9.775, 0.0, -9.775], [0.0, 9.775, -9.775], [9.775, 9.775, 0.0]], "the_16_nearest_atoms_from_the_guest_by_charge_Å": {"+1": [["Te", -0.43, -0.38, 3.02], ["Te", 3.03, -0.38, -0.44], ["Te", -0.37, 3.04, -0.37], ["Cd", -2.17, -2.11, 1.57], ["Cd", 1.56, -2.1, -2.18], ["Cd", -2.13, 1.65, -2.13], ["Te", -0.29, -3.42, -0.3], ["Te", -3.45, -0.26, -0.3], ["Te", -0.29, -0.25, -3.46], ["Te", 2.52, 2.57, 2.52], ["Cd", 4.63, -1.95, 1.31], ["Cd", 1.33, -1.95, 4.62], ["Cd", -1.99, 1.38, 4.64], ["Cd", 4.65, 1.38, -2.0], ["Cd", 1.35, 4.66, -2.0], ["Cd", -1.99, 4.68, 1.33]]}}}, "notes": {"on all the methods": ["Charges from +2 to 0 were calculated, in a supercell of 54 atoms whose images lie 13.8 Å apart. There, at one mean-value k-point, away from Γ, VASP relaxed 31 defect structures with PBEsol, and then, with r²SCAN+rVV10, the best at each charge that the defect held. A relaxation stops, often at its first step in the second functional, once it is predicted to gain under 4 meV more in the first or 8 meV in the second (16 after its first step), and that gain is counted. One that runs out of steps may have up to 50 meV left. The size correction (after Kumagai and Oba) uses a static permittivity of 10.4. Of the structures in PBEsol, 8 began from random distortions, at charges of +2 and +1. Where PBEsol left other forms near the best there, the lowest few were relaxed in r²SCAN+rVV10 too. Last, four in PBEsol began from the best structure of a nearby charge, which led to a lower state at a charge of +2 and 0. That stage, with its finds carried to nearby charges, lowered the first supercell's own state by 0.35 eV at +2, 0.17 eV at +1 and 0.37 eV at 0.", "At a charge of +1 it has moved so far that it is really an interstitial beside a vacancy.", "Only the nearest neighbours are listed, so longer bonds may be left out.", "Every value leaves out spin–orbit coupling, which in r²SCAN+rVV10 narrows the host's gap by 0.26 eV (22%).", "The host was relaxed with its symmetry kept. On a coarser k-mesh that both codes took, VASP's gap with the supercell's PAW files differs from our DFT code's in HSE06 by −0.092 eV (−5.8%), and in DD-RSH-CAM by −0.060 eV (−3.1%). The conduction-band bottom is set by our DFT code's gap, so depths below it from VASP's cells would change by as much against VASP's own.", "DD-RSH-CAM's share of exact exchange comes from the electronic permittivity in r²SCAN, and wasn't made self-consistent. Fitted to the screening in the random-phase approximation on r²SCAN's bands, its inverse range is 1.14 Å⁻¹.", "The search can still miss a lower structure. In 91 settled defects of a random sample, twelve further random starting structures at each charge that they held lowered the least energy at some Fermi level by over 0.1 eV in 11, in r²SCAN's first supercell. The median of those falls was 0.4 eV (17% of the gap), and the largest 1.9 eV. Counting unstable charges too, 27 of 424 states fell by over 0.1 eV. This record's values include no such further random structures.", "At a charge of +2, +1 and 0, the search's last stage replaced its earlier state, for a gain of under 0.5 eV. That earlier state could still be the lower in a larger supercell or a hybrid.", "To scale any error here, 0.1 eV is 6.3% of this crystal's gap in HSE06. The tests and other runs of ours that the methods' notes cite mostly used earlier builds of the programs."], "on r²SCAN+rVV10": ["Aligned by the mean electrostatic potential, HSE06's valence-band top lies 0.25 eV below r²SCAN+rVV10's, and its conduction-band bottom 0.15 eV above r²SCAN+rVV10's, whose gap is 1.17 eV with the supercell's settings. Unless it is said below, a deep level stays put while those edges move, so its depth changes by that edge's shift.", "With r²SCAN+rVV10, VASP also relaxed the states that are stable or nearly so in a larger supercell, of 128 atoms whose images lie 18.4 Å apart, and corrected them likewise. That changed their energies by +0.13 eV at +1. In that cell they and the perfect crystal were last relaxed with four k-points in place of one, which by itself changed their energies by up to 0.02 eV. One more state was run in that cell, but at a charge of +2, a filled level lies too near an empty one there to be sure that it holds its electrons, so its energy is less sure. The results include those changes, while the structures are the first cell's. Any other charge takes the change of the nearest one that was repeated. Counting from the valence-band top, the first cell alone gave (+1/0) not settled. A still larger cell might move the formation energy by up to as much again, either way.", "The level (+1/0) isn't given: a further electron may well be held like the one before it, but this method can't show how deeply. It isn't known whether the defect can turn negative.", "At a charge of +1, with one unpaired electron and 95% of the atoms' spin on one Ce, it has 6 Te at 3.08 to 3.48 Å and 3 Cd at 3.41 to 3.44 Å, where Cd had 4 Te at 2.82 Å (of which 1 Te is now 4.40 Å away), and lies 2.3 Å off the site, and one Te atom has moved 0.7 Å towards the defect's site.", "Where Ce has a partly filled d or f shell, its levels are less sure, since r²SCAN misplaces such a shell. Spin–orbit coupling is left out, though it is strong in the f shell of Ce.", "These further numbers aren't settled. By r²SCAN+rVV10's own states, at +2, +1 and 0, (+1/0) lies 0.30 eV inside the conduction band.", "These numbers aren't settled, and are only for information. With the Fermi level at the valence-band top, the formation energy came out at 1.98 eV or less at a charge of 0. A bound isn't a run's energy, but that of the next charge with a weakly bound carrier added.", "The chemical potentials rest on energies at 0 K in r²SCAN+rVV10, by our DFT code, of the elements, the host and any competing phases, each relaxed within its symmetry and searched for lower magnetic states in small cells. Those phases were picked from lists of known and predicted crystals by earlier calculations and learned potentials' estimates, so one may have been missed. Unmeasured cells that seem to be only the host with a little of the guest weren't counted."], "on HSE06": ["Our DFT code then relaxed the perfect cell and four of the defect's structures in HSE06, on the same lattice but without dispersion forces. The perfect cell's atoms hardly moved. The valence-band top is the perfect cell's highest level, moved by HSE06's step from its k-point to the true top, and the gap of 1.6 eV is HSE06's by our DFT code.", "At each structure's end our DFT code searched for a lower electronic state, with the net spin free. The atoms were held in that search, so it can miss a state that is lower only once they have moved. At a charge of +2 it found a state 0.55 eV lower, with a net moment of 2.0 μB, which isn't counted, since a carrier is in a band or a wide orbital there, which gains too much by exchange with itself in so small a cell.", "At a charge of +1 the defect was also relaxed from the structure and spin that it has in DD-RSH-CAM, which gave no clearly lower state that it holds tightly.", "With r²SCAN+rVV10, VASP also relaxed the states that are stable or nearly so in a larger supercell, of 128 atoms whose images lie 18.4 Å apart, and corrected them likewise. That changed their energies by +0.13 eV at +1. In that cell they and the perfect crystal were last relaxed with four k-points in place of one, which by itself changed their energies by up to 0.02 eV. One more state was run in that cell, but at a charge of +2, a filled level lies too near an empty one there to be sure that it holds its electrons, so its energy is less sure. HSE06 wasn't run in that cell, and its energies at those charges are given the same changes. Any other charge takes the change of the nearest one that was repeated.", "As the Fermi level rises through the gap, the defect's charge goes from +1 to 0. (+1/0) isn't settled: at a charge of 0, a further electron may well be held like the one before it, but this method can't show by how much. It isn't known whether the defect can turn negative.", "Counting from the valence-band top, the study from r²SCAN+rVV10's energies, in the same gap, has (+1/0) not settled.", "At a charge of +1, with one unpaired electron and 97% of the atoms' spin on one Ce, it has 6 Te at 3.06 to 3.49 Å and 3 Cd at 3.44 Å, where Cd had 4 Te at 2.82 Å (of which 1 Te is now 4.37 Å away), and lies 2.2 Å off the site.", "The defect's own relaxation in HSE06 gained 0.02 eV at +2, 0.01 eV at +1 and 0.04 eV at 0.", "Where Ce has a partly filled d or f shell, its levels are less sure, since its starting structures and spins come from semilocal functionals, and a hybrid too can misplace such a shell. Spin–orbit coupling is left out, though it is strong in the f shell of Ce.", "These further numbers aren't settled. By HSE06's own states, at +2, +1 and 0, (+1/0) lies 0.41 eV inside the conduction band."], "on DD-RSH-CAM": ["Our DFT code then relaxed the perfect cell and four of the defect's structures in DD-RSH-CAM, on the same lattice but without dispersion forces. The perfect cell's atoms hardly moved. The valence-band top is the perfect cell's highest level, moved by DD-RSH-CAM's step from its k-point to the true top, and the gap of 2.0 eV is DD-RSH-CAM's by our DFT code. DD-RSH-CAM's share of exact exchange falls from 100% at short range to 13% at long range, which is the inverse of the crystal's electronic permittivity, and is half way between at 0.4 Å.", "At each structure's end our DFT code searched for a lower electronic state, with the net spin free. The atoms were held in that search, so it can miss a state that is lower only once they have moved. At a charge of +2 it found a state 0.89 eV lower, with a net moment of 2.0 μB, which isn't counted, since a carrier is in a band or a wide orbital there, which gains too much by exchange with itself in so small a cell.", "At a charge of +1 the defect was also relaxed from the structure and spin that it has in HSE06, which gave no clearly lower state that it holds tightly.", "With r²SCAN+rVV10, VASP also relaxed the states that are stable or nearly so in a larger supercell, of 128 atoms whose images lie 18.4 Å apart, and corrected them likewise. That changed their energies by +0.13 eV at +1. In that cell they and the perfect crystal were last relaxed with four k-points in place of one, which by itself changed their energies by up to 0.02 eV. One more state was run in that cell, but at a charge of +2, a filled level lies too near an empty one there to be sure that it holds its electrons, so its energy is less sure. DD-RSH-CAM wasn't run in that cell, and its energies at those charges are given the same changes. Any other charge takes the change of the nearest one that was repeated.", "As the Fermi level rises through the gap, the defect's charge goes from +1 to 0. (+1/0) isn't settled: at a charge of 0, a further electron may well be held like the one before it, but this method can't show by how much. It isn't known whether the defect can turn negative.", "Counting from the valence-band top, the study from r²SCAN+rVV10's energies, in HSE06's gap of 1.6 eV, has (+1/0) not settled.", "At a charge of +1, with one unpaired electron and 98% of the atoms' spin on one Ce, it has 6 Te at 3.05 to 3.67 Å and 3 Cd at 3.56 to 3.60 Å, where Cd had 4 Te at 2.82 Å (of which 1 Te is now 3.98 Å away), and lies 2.0 Å off the site, and one Te atom has moved 0.8 Å towards the defect's site.", "The defect's own relaxation in DD-RSH-CAM gained 0.09 eV at +2, 0.06 eV at +1 and 0.03 eV at 0.", "Where Ce has a partly filled d or f shell, its levels are less sure, since its starting structures and spins come from semilocal functionals, and a hybrid too can misplace such a shell. Spin–orbit coupling is left out, though it is strong in the f shell of Ce.", "These further numbers aren't settled. By DD-RSH-CAM's own states, at +2, +1 and 0, (+1/0) lies 0.23 eV inside the conduction band."]}, "run_times": ["HSE06 single point, with a search for lower states, in our DFT code (54 atoms): 442 s on 8 vCPUs (AMD EPYC).", "HSE06 relaxation, with a search for lower states, in our DFT code, 4 runs (54 atoms): 151 to 2,401 s each on 8 vCPUs (AMD EPYC, Intel Xeon).", "HSE06 band edges of the host in our DFT code (2 atoms): 4 s on 16 vCPUs (AMD EPYC).", "DD-RSH-CAM single point, with a search for lower states, in our DFT code (54 atoms): 529 s on 8 vCPUs (AMD EPYC).", "DD-RSH-CAM relaxation, with a search for lower states, in our DFT code, 4 runs (54 atoms): 184 to 8,404 s each on 8 vCPUs (AMD EPYC, Intel Xeon).", "DD-RSH-CAM band edges of the host in our DFT code (2 atoms): 7 s on 16 vCPUs (AMD EPYC).", "HSE06 relaxation, with a search for lower states, in our DFT code (54 atoms): 40 s on one H100.", "DD-RSH-CAM relaxation, with a search for lower states, in our DFT code (54 atoms): 114 s on one H100.", "HSE06 single point of a reference in our DFT code, 2 runs (1 to 2 atoms): 15 to 17 s each on 8 vCPUs (AMD EPYC).", "r²SCAN+rVV10 single point, with a search for lower states, in our DFT code, 2 runs (54 atoms): 55 to 148 s each on 8 vCPUs (AMD EPYC).", "r²SCAN+rVV10 single point of a reference in our DFT code, 2 runs (1 to 2 atoms): 4 to 6 s each on 8 vCPUs (AMD EPYC, Intel Xeon)."]}